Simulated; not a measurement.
{"formula": "CaCN2", "space_group": "Pnma", "property": "surface energy and band edges", "of": {"face": "(1 0 0)", "termination": "N, with C at 0.60 Å beneath it as cut"}, "method": {"name": "r²SCAN on a slab, with HSE06 for the band edges that are marked so", "program": "dft", "known_error": "In our tests on ten faces, ionisation energies were on average 0.4 eV off in HSE06 and 0.8 in r²SCAN, and up to 1.1 and 1.7 too low (MgO), and seven faces' affinities 0.3 and 0.4 eV off on average, and up to 0.9 and 1.2; the surface energy is untested."}, "notes": ["The band edges are the crystal's own, and leave out the face's states in the gap.", "The cut breaks 10.5 Ca–N (2.44 Å) bonds per nm², for the two new faces together.", "The slab is bare and stoichiometric. A learned potential (PET-OMat) chose its cut and starting positions, from which r²SCAN relaxed it, with its middle held. A reconstruction may have been missed.", "The remaining notes are on the crystal's structure and ground state.", "The gap in r²SCAN is typically 20 to 30% too narrow, by our tests."], "caution": "Some of these results are doubtful; see the notes after them.", "structure": {"cell": {"a": 11.816, "b": 3.678, "c": 5.167}, "sites": [["Ca", "4c", 0.1303, 0.25, 0.0939], ["C", "4c", 0.3782, 0.25, 0.0964], ["N", "4c", 0.3236, 0.25, 0.8936], ["N", "4c", 0.4288, 0.25, 0.3036]], "relaxed_in": "r²SCAN", "starting_structure": "a calculated one from the Alexandria database", "slab": {"atoms": 32, "thickness_A": 23.6, "surface_cell": {"a": 3.68, "b": 5.17, "gamma": 90.0}}}, "values": {"surface_energy_J_per_m2": 0.53, "ionisation_energy_eV": 5.53, "electron_affinity_eV": 0.95, "ionisation_energy_hse06_eV": 6.04, "electron_affinity_hse06_eV": 0.65, "gap_at_face_eV": 4.31, "filled_surface_states_above_valence_top_eV": 0.12, "empty_surface_states_below_conduction_bottom_eV": 0.14, "tensile_surface_stress_averaged_over_directions_N_per_m": 0.0, "outer_atoms_move_out_from_slab_middle_A": {"N": -0.13}}, "ground_state": {"method": "r²SCAN", "program": "dft", "energy_above_hull_meV_per_atom": 9, "magnetic_order": "none"}, "notes_on_the_results": {"notes": ["The lowest of the face's empty states lies only 1.10 eV under the vacuum level, and so may reach well outside the face.", "Another cut of this face gives 0.53 J/m².", "The remaining notes are on the crystal's structure and ground state.", "The crystal lies 9 meV per atom above another structure of this formula, a measured one (COD 1539973) in space group R-3m."]}, "run_times": {"this_property": ["The learned potential PET-OMat, first guess at the structure, which DFT may not use (16 atoms): 13 s on 4 vCPUs (AMD EPYC).", "The learned potential PET-OMat, screening and relaxations of candidate slabs, 3 runs (at most 128 atoms): from 99 s (1 face) to 14 min (12 faces) on 16 vCPUs, summing to 17 min.", "r²SCAN relaxation in a fixed cell (16 atoms, 20 k-points, cell with vacuum, 4 steps): 24 s on 4 vCPUs (Intel Xeon).", "r²SCAN relaxation in a fixed cell, 7 runs (cell with vacuum): from 7 s (16 atoms, 20 k-points, 4 steps) to 72 s (64 atoms, 6 k-points, 4 steps) on 16 vCPUs (Intel Xeon), summing to 4.5 min.", "r²SCAN single point, 8 runs: from 8 s (16 atoms, 72 k-points) to 48 s (32 atoms, 24 k-points, cell with vacuum) on 4 vCPUs (Intel Xeon), summing to 2.4 min.", "r²SCAN single point, 7 runs (cell with vacuum): from 10 s (64 atoms, 4 k-points) to 50 s (96 atoms, 8 k-points) on 16 vCPUs, summing to 3.1 min.", "r²SCAN single point with band energies, 4 runs (cell with vacuum): from 28 s (32 atoms, 24 k-points, bands at 33 k-points) to 1.7 min (96 atoms, 8 k-points, bands at 14 k-points) on 16 vCPUs (Intel Xeon), summing to 4.6 min.", "r²SCAN single point with band energies, 2 runs (16 atoms, bands at 1 k-point): 9 s (30 k-points) and 9 s (32 k-points) on 4 vCPUs (Intel Xeon).", "HSE06 single point with band energies (16 atoms, 30 k-points, bands at 2 k-points): 11 s on 16 vCPUs (Intel Xeon).", "HSE06 single point, 4 runs (cell with vacuum): from 14 s (16 atoms, 12 k-points) to 87 s (48 atoms, 6 k-points) on 16 vCPUs (Intel Xeon), summing to 3.4 min.", "Together these used 9.1 vCPU-hours.", "These runs were for 4 cuts of its faces together."]}}